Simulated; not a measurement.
{"formula": "Li3CoMnO5", "space_group": "C2/m", "property": "effective masses", "method": {"name": "r²SCAN+U without spin–orbit coupling or phonons, as the bare bands' conductivity masses, averaged over each edge's carriers at 300 K", "program": "The DFT code and BoltzTraP2 26.3.1"}, "notes": ["A carrier's mass is the harmonic mean over directions.", "The distance to the next band is the least at one k-point, among the states within 0.1 eV of the edge.", "The moments are held in their order, which a real crystal may have lost at 300 K. Another order, even of nearly the same energy, can halve or double a heavy mass.", "Values are capped at 50 mₑ. A heavier mass is only rough, and the interpolation's noise can make it far too light.", "These masses can depend strongly on the U, and with the same U two codes differed by a quarter in one of our tests. Real carriers in such a crystal may hop as small polarons, which are left out.", "The remaining notes are on the crystal's structure and ground state.", "In our tests on oxides, the gap in r²SCAN with a U missed measured ones by 0.5 eV on average, and was about as often too wide as too narrow.", "r²SCAN+U can choose the wrong magnetic order, or give one to a crystal that really has none."], "caution": "Some of these results are doubtful; see the notes after them.", "values": {"electron_mass_mₑ": 49, "electron_masses_by_direction_mₑ": {"at 13° from the normal to the bc plane": 35, "along b": "over 50", "at 13° from c": "over 50"}, "electron_density_of_states_mass_mₑ": 22, "effective_density_of_conduction_states_at_300_K_per_cm3": 2.5e+21, "distance_to_the_next_conduction_band_of_its_spin_eV": 0.09, "hole_mass_mₑ": 11, "hole_masses_by_direction_mₑ": {"along b": 5.4, "along a": 13, "normal to the ab plane": "over 50"}, "hole_density_of_states_mass_mₑ": 9.2, "effective_density_of_valence_states_at_300_K_per_cm3": 7e+20, "distance_to_the_next_valence_band_of_its_spin_eV": 0.04}, "structure": {"cell": {"a": 4.886, "b": 14.112, "c": 4.975, "beta": 108.9}, "sites": [["Li", "2a", 0, 0, 0], ["Li", "2d", 0, 0.5, 0.5], ["Li", "4g", 0, 0.199, 0], ["Li", "4g", 0, 0.4031, 0], ["Co", "4h", 0, 0.3006, 0.5], ["Mn", "4h", 0, 0.0996, 0.5], ["O", "4i", 0.2192, 0, 0.7283], ["O", "8j", 0.2415, 0.1988, 0.7188], ["O", "8j", 0.2475, 0.1065, 0.2759]], "relaxed_in": "r²SCAN+U (U = 2.3 eV on Co and 1.7 eV on Mn)", "starting_structure": "a calculated one from the Materials Project"}, "ground_state": {"method": "r²SCAN+U", "program": "dft", "energy_above_hull_meV_per_atom": 18, "magnetic_order": "antiferromagnetic", "kind_of_order_is_decided_in_this_method": false}, "notes_on_the_results": {"notes": ["Electrons: 35.0 mₑ at 13° from the normal to the bc plane, 54 along b and 72 at 13° from c, with a harmonic mean of 49.3. Their density-of-states mass, with all bands and valleys, is 21.6 mₑ. At the edge's own wavevector, the next band of its spin lies 0.17 eV higher. Among the states within 0.1 eV of the edge, that vertical distance falls to about 0.09 eV.", "Holes: 5.37 mₑ along b, 13.1 along a and 160 normal to the ab plane, with a harmonic mean of 11.2. Their density-of-states mass, with all bands and valleys, is 9.16 mₑ. At the edge's own wavevector, the next band of its spin lies 0.21 eV lower. Among the states within 0.1 eV of the edge, that vertical distance falls to about 0.04 eV.", "The magnetic cell is twice as large as the crystal's primitive cell. That folds the bands, so the next band can be the same one, brought from another wavevector.", "The remaining notes are on the crystal's structure and ground state.", "The magnetic order is undecided, since the lowest states are too close to rank with confidence.", "The gap depends on the order: in r²SCAN+U and on the same k-points, another state, with a net moment of 3.0 μB per formula unit, has a gap that is 0.25 eV narrower."], "on_the_method": {"known_error": "We have no test on magnets or on bands as narrow as its electrons' and holes', whose masses depend strongly on the functional and the U, and whose real carriers often hop as small polarons."}}, "run_times": {"this_property": ["r²SCAN+U single point with band energies, 6 runs (40 atoms, 160 k-points, spin-polarised): from 24 s (bands at 1 k-point) to 1.7 min (bands at 270 k-points) on 16 vCPUs, summing to 6.5 min.", "BoltzTraP2, band interpolation and Boltzmann transport (40 atoms, 24 bands, 297 irreducible k-points): 10 s on 4 vCPUs (Intel Xeon).", "Together these used 1.7 vCPU-hours."]}}